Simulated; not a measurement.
{"formula": "V3Rh6Ga", "space_group": "P2_1/m", "property": "relaxed structure and formation energy", "method": {"name": "r²SCAN", "program": "dft", "known_error": "On magnetic metals in our tests, it missed measured formation enthalpies by 0.08 eV per atom and volumes by 2% on average. Its competing phases and elements may have used any of our builds. Put on one zero, their energies agreed within 0.13 meV per atom in nine of ten, but about one magnetic run in fifty ended in another state."}, "notes": ["A learned potential took the relaxation's first steps, and DFT finished it. No distortion of lower symmetry was looked for, except any that an order of spins or orbitals brings, so the crystal may be unstable against one.", "The hull is built from a list of measured and predicted phases of these elements, in the same method. Most of those were relaxed by a learned potential and then loosely by DFT, which in a few left the potential's cell as it was.", "In our tests the cohesive energies of 22 transition metals missed by 0.4 eV per atom on average, and a compound carries its elements' errors in proportion.", "The states at the Fermi level are averaged over about 0.1 eV.", "A label such as V1 counts that element's sites, in the structure's order.", "The formation energy is relative to bcc V, fcc Rh and α-Ga.", "Our list of phases has no other structure of this formula, so none was compared.", "r²SCAN can give a metal moments that are too large, or that the real one lacks, and can choose the wrong order."], "caution": "Some of these results are doubtful; see the notes after them.", "structure": {"cell": {"a": 7.204, "b": 4.297, "c": 9.45, "beta": 111.82}, "sites": [["V", "2e", 0.0211, 0.25, 0.366], ["V", "2e", 0.2768, 0.25, 0.9753], ["V", "2e", 0.8924, 0.25, 0.7885], ["Rh", "2e", 0.169, 0.25, 0.6665], ["Rh", "2e", 0.3371, 0.25, 0.2913], ["Rh", "2e", 0.5777, 0.25, 0.8672], ["Rh", "2e", 0.6577, 0.25, 0.1726], ["Rh", "2e", 0.7577, 0.25, 0.4964], ["Rh", "2e", 0.9562, 0.25, 0.0708], ["Ga", "2e", 0.4613, 0.25, 0.5843]], "relaxed_in": "r²SCAN", "before_relaxation": {"source": "a calculated one from the Alexandria database", "space_group": "P2_1/m", "cell": {"a": 7.27, "b": 4.328, "c": 9.525, "beta": 111.62}, "sites": [["V", "2e", 0.019, 0.25, 0.3649], ["V", "2e", 0.2784, 0.25, 0.9749], ["V", "2e", 0.8923, 0.25, 0.7887], ["Rh", "2e", 0.1649, 0.25, 0.6659], ["Rh", "2e", 0.3362, 0.25, 0.2919], ["Rh", "2e", 0.5794, 0.25, 0.8678], ["Rh", "2e", 0.6576, 0.25, 0.1735], ["Rh", "2e", 0.757, 0.25, 0.4981], ["Rh", "2e", 0.9574, 0.25, 0.0727], ["Ga", "2e", 0.4598, 0.25, 0.5855]]}}, "values": {"formation_energy_eV_per_atom": -0.472, "energy_above_hull_meV_per_atom": 35, "cohesive_energy_eV_per_atom": 5.42, "band_gap_eV": 0.0, "states_at_fermi_level_per_eV_per_atom": 0.54, "unenhanced_sommerfeld_coefficient_mJ_per_K2_per_mol_of_atoms": 1.27, "density_g_per_cm3": 10.27, "volume_Å3_per_atom": 13.58, "magnetic_order": "antiferromagnetic", "kind_of_order_is_decided_in_this_method": false, "net_moment_μB_per_formula_unit": 0.0, "dimensions_of_bonding": 3, "is_polar": false, "nearest_neighbours_Å": {"Rh–Ga": 2.49, "V–Rh": 2.5}, "neighbours": {"V1": "9 Rh at 2.50 to 2.70 Å and 2 V at 2.80 Å", "V2": "11 Rh at 2.60 to 2.85 Å and 1 V at 2.67 Å [anticuboctahedron]", "V3": "8 Rh at 2.53 to 2.65 Å, 3 V (1 at 2.67 and 2 at 2.80 Å) and 1 Ga at 2.99 Å [anticuboctahedron]", "Rh1": "1 Ga at 2.50 Å, 5 V at 2.50 to 2.73 Å and 6 Rh at 2.66 to 2.85 Å [anticuboctahedron]", "Rh2 and Rh5": "3 Ga at 2.56 to 2.61 Å, 4 V at 2.56 to 2.85 Å and 5 Rh at 2.76 to 2.93 Å", "Rh3": "1 Ga at 2.49 Å, 4 V (2 at 2.60, 1 at 2.64 and 1 at 2.72 Å) and 7 Rh at 2.68 to 2.85 Å [anticuboctahedron]", "Rh4": "4 V (1 at 2.58, 1 at 2.68 and 2 at 2.70 Å) and 8 Rh at 2.66 to 2.92 Å [anticuboctahedron]", "Rh6": "7 V at 2.53 to 2.77 Å and 5 Rh at 2.66 to 2.76 Å [anticuboctahedron]", "Ga": "8 Rh at 2.49 to 2.61 Å, 2 Ga at 2.85 Å and 2 V at 2.99 and 3.07 Å"}, "lowest_mixture_of_other_formulas": [{"formula": "VRh3", "space_group": "P6_3/mmc", "share_of_atoms": 0.4, "formation_energy_eV_per_atom": -0.424, "structure_is_from": "the Materials Project"}, {"formula": "V5Rh6Ga", "space_group": "Immm", "share_of_atoms": 0.3, "formation_energy_eV_per_atom": -0.504, "structure_is_from": "Alexandria"}, {"formula": "Rh2VGa", "space_group": "I4/mmm", "share_of_atoms": 0.3, "formation_energy_eV_per_atom": -0.622, "structure_is_from": "OQMD"}], "energy_above_that_mixture_meV_per_atom": 35}, "notes_on_the_results": {"notes": ["The VRh₃ in the mixture lies 9 meV per atom below a measured form, which is in space group Pm-3m (COD 1523066).", "The magnetic order is undecided, since the lowest states are too close to rank with confidence."]}, "run_times": {"relaxation_and_ground_state": ["The learned potential PET-OMat, first guess at the structure, which DFT may not use (20 atoms): 13 s on 4 vCPUs (Intel Xeon).", "r²SCAN single point (20 atoms, 36 k-points, spin-polarised): 98 s on 4 vCPUs (Intel Xeon).", "r²SCAN single point, 51 runs: from 18 s (20 atoms, 168 k-points, spin-polarised, light settings) to 4.5 min (40 atoms, 90 k-points, spin-polarised, light settings) on 16 vCPUs, summing to 82 min.", "r²SCAN relaxation, 2 runs (spin-polarised): 79 s (20 atoms, 144 k-points, 6 steps) and 5.0 min (40 atoms, 75 k-points, 7 steps) on 16 vCPUs (Intel Xeon).", "r²SCAN single point with band energies (40 atoms, 192 k-points, bands at 118 k-points, spin-polarised): 6.5 min on 16 vCPUs (Intel Xeon).", "Together these used 25 vCPU-hours."]}}